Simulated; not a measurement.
{"subject": "a clean grain boundary", "material": "Zr (hcp)", "boundary": "(10-16)[1-210] symmetric tilt boundary", "method": "Plane-wave PAW DFT in our DFT code, at 0 K, without vibrations or spin–orbit coupling. The cell is a periodic bicrystal of 76 atoms, with two equivalent boundaries about 16 Å apart. r²SCAN relaxed its atoms (to 0.01 eV/Å, from a shaken start in place of the program's test for saddles) and its third vector, with the other two held at r²SCAN's bulk lattice. The boundary's energy is the bicrystal's excess over the perfect crystal, on the same k-points in the plane. The work of separation is the energy to part one boundary into two faces in the same repeat, so it has no plastic work and no larger reconstruction. The faces are as the cut leaves them, and may keep part of the boundary. r²SCAN relaxed the faces on a coarser mesh, and their energy is on the bicrystal's. The values in PBEsol and RPBE are single points on r²SCAN's structures, scaled evenly to each method's own bulk volume. The bicrystal's mesh has 64 k-points, a Gaussian smearing of 0.15 eV is extrapolated to none, and the smooth cutoff's middle is 450 eV in r²SCAN, 450 eV in PBEsol and 450 eV in RPBE. The search for lower electronic states was on for these energies.", "search": "Potentials only proposed the structures. 9,578 trials, many with annealing, varied the grains' slide and the boundary's number of atoms, in repeats of up to 2 coincidence cells. Most ran on the learned potential NEP89, and the learned potential PET-MAD ranked the best. The first two searches, which were independent, did not end on the same energy. r²SCAN relaxed 4 candidates, and this is the lowest that ended soundly, or the simplest within 0.003 J/m² plus 0.7% of it. The cut is the weakest that the potential found among 47 flat and wavy ones, with the two weakest compared in r²SCAN.", "lab_check": "This sort missed its lab check, of clean boundaries in metals. The median of three of our higher-energy boundaries stood for a polycrystal. The energies were measured hot, and ours are at 0 K. Works of separation are unchecked.", "our_tests": "These are of samples from all our crystals. Of 62 boundaries searched again, about three times as long and from other seeds, 4 fell by 3 to 5% in energy and no other by over 1%. In 30, grains 1.7 times as thick changed the energy by 1.3% on average (at most 6.5%), and the excess volume by 0.03 Å (10% of its mean). Relaxing 13 again, with no symmetry and the program's own tolerances and test for saddles, left 12 within 0.5%, while one grain of the other transformed. On six, VASP's r²SCAN was within 3% of our DFT code's in the work of separation, and in the energy within 4%, or 0.003 J/m² for a twin of 0.02.", "doubts": ["In our r²SCAN single points the ω phase lies about 15 meV an atom below hcp, so an ω-like core would be favoured."], "geometry": {"relation": "The upper grain is the lower one turned by 180° about the boundary's normal.", "disorientation_deg": 34, "lower_grain's_directions": {"x": "[1-210]", "y": "[30-3-1]"}, "r²SCAN_lattice_constants_A": [3.245, 3.245, 5.154], "in_series": ["symmetric tilt about [1-210], at 34° (the tilt angle, which is 0° on (0001))"]}, "boundary_energy_J_m2": {"r²SCAN": 0.725, "PBEsol": 0.658, "RPBE": 0.669}, "work_of_separation_J_m2": {"r²SCAN": 2.95, "PBEsol": 3.11, "RPBE": 2.53}, "agreement": "The methods agree on the sign of the boundary's energy, and span 9% of r²SCAN's value. The methods agree on the sign of the work of separation, and span 20% of r²SCAN's value.", "r²SCAN_plain_faces": {"about": "r²SCAN relaxed the perfect crystal's slab, 14 Å thick or more and in its smallest repeat, at the flat cut on this plane that the potential found weakest. Where the grains' planes differ, it's the mean of their two slabs. The work to those faces is the work of that cleaving less the boundary's energy.", "work_of_cleaving_the_perfect_crystal_J_m2": 3.68, "work_of_separation_to_those_faces_J_m2": 2.95}, "r²SCAN_form": {"about": "A bond joins atoms within 3.9 Å. An atom is disturbed if its nearest shells, of twelve or more atoms, lie, as a root mean square, over a tenth of the shortest bond from their places in either grain. A hole's radius is the distance from its middle to the nearest nucleus. Counts are for one boundary.", "excess_volume_A3_per_A2": 0.1, "repeat_in_coincidence_cells": 1, "repeat's_area_A2": 57.2, "the_boundary's_plane_is": "no mirror or glide plane", "disturbed_atoms_per_nm2": 24.5, "net_bonds_missing_per_nm2": 7.0, "bonds_cut_in_separation_per_nm2": 33.2, "shortest_distances_A": {"bicrystal": {"Zr–Zr": 2.87}, "bulk": {"Zr–Zr": 3.19}}, "roomiest_hole's_radius_A": {"bicrystal": 2.28, "bulk": 2.27}}, "r²SCAN_sites": {"about": "The 12 most disturbed of the boundary's unlike sites, and then the bulk's.", "columns": ["element", "height_over_the_boundary_A", "in_each_repeat", "bonds", "shortest_bond_A", "mean_bond_A", "voronoi_volume_A3"], "rows": [["Zr", 1.44, 2, 10, 2.88, 3.09, 22.2], ["Zr", 1.18, 2, 12, 2.87, 3.3, 25.1], ["Zr", 0.2, 2, 11, 2.9, 3.19, 23.7], ["Zr", 2.56, 2, 11, 2.9, 3.13, 22.2], ["Zr", 0.58, 2, 12, 3.01, 3.25, 24.0], ["Zr", 2.87, 2, 12, 2.95, 3.29, 25.1], ["Zr", 1.84, 2, 12, 3.1, 3.25, 24.3], ["Zr", 4.55, 2, 12, 3.01, 3.21, 23.2], ["Zr", 4.0, 2, 12, 2.99, 3.2, 23.0], ["Zr", 3.43, 2, 12, 3.03, 3.25, 24.1], ["Zr", 5.25, 2, 12, 2.92, 3.23, 23.7], ["Zr", 6.24, 2, 12, 3.01, 3.22, 23.5], ["Zr", "bulk", null, 12, 3.19, 3.22, 23.5]]}, "r²SCAN_other_forms": [{"repeat_in_coincidence_cells": 1, "boundary_energy_J_m2": 0.726, "excess_volume_A3_per_A2": 0.09}, {"repeat_in_coincidence_cells": 1, "boundary_energy_J_m2": 0.734, "excess_volume_A3_per_A2": 0.06}], "r²SCAN_structure": {"about": "The relaxed bicrystal, in Cartesian Å. One boundary lies at z = 15.70, and the other at about 0.", "cell": [[3.245, 0.0, 0.0], [0.0, 17.632, 0.0], [0.0, 0.0, 31.406]], "atoms": ["Zr 1.75 0.22 0.19", "Zr 3.12 11.67 0.57", "Zr 1.29 14.51 1.17", "Zr 1.55 4.57 1.43", "Zr 3.14 7.20 1.84", "Zr 3.14 16.89 2.55", "Zr 1.48 9.92 2.74", "Zr 1.32 1.99 2.86", "Zr 3.06 12.68 3.43", "Zr 3.09 4.65 4.00", "Zr 1.51 15.20 4.55", "Zr 1.48 7.37 4.61", "Zr 3.06 0.38 5.25", "Zr 3.10 10.03 5.48", "Zr 1.48 2.96 6.14", "Zr 1.47 12.71 6.23", "Zr 3.10 5.72 6.85", "Zr 3.11 15.35 7.28", "Zr 1.47 8.38 7.71", "Zr 1.47 0.43 7.99", "Zr 3.11 11.09 8.41", "Zr 3.10 3.09 8.84", "Zr 1.47 13.73 9.45", "Zr 1.48 5.85 9.55", "Zr 3.09 16.41 10.21", "Zr 3.07 8.43 10.45", "Zr 1.48 1.44 11.08", "Zr 1.51 11.24 11.14", "Zr 3.09 4.16 11.70", "Zr 3.06 13.76 12.25", "Zr 1.33 6.82 12.84", "Zr 1.48 16.53 12.95", "Zr 3.14 9.56 13.14", "Zr 3.13 1.60 13.86", "Zr 1.54 4.24 14.26", "Zr 1.29 11.94 14.52", "Zr 3.11 14.77 15.10", "Zr 1.74 8.61 15.50", "Zr 1.50 17.41 15.90", "Zr 0.12 5.96 16.28", "Zr 1.95 3.13 16.88", "Zr 1.69 13.07 17.14", "Zr 0.11 10.43 17.54", "Zr 0.11 0.75 18.25", "Zr 1.76 7.72 18.44", "Zr 1.93 15.64 18.56", "Zr 0.19 4.95 19.13", "Zr 0.16 12.98 19.70", "Zr 1.74 2.43 20.25", "Zr 1.76 10.27 20.31", "Zr 0.18 17.25 20.95", "Zr 0.15 7.60 21.18", "Zr 1.77 14.67 21.84", "Zr 1.77 4.92 21.94", "Zr 0.15 11.92 22.55", "Zr 0.13 2.28 22.98", "Zr 1.77 9.25 23.41", "Zr 1.78 17.20 23.69", "Zr 0.13 6.54 24.11", "Zr 0.15 14.54 24.55", "Zr 1.77 3.90 25.15", "Zr 1.77 11.78 25.26", "Zr 0.15 1.22 25.91", "Zr 0.18 9.20 26.15", "Zr 1.76 16.19 26.79", "Zr 1.74 6.39 26.84", "Zr 0.16 13.47 27.40", "Zr 0.19 3.87 27.96", "Zr 1.92 10.81 28.54", "Zr 1.76 1.10 28.65", "Zr 0.11 8.07 28.84", "Zr 0.11 16.03 29.56", "Zr 1.70 13.39 29.96", "Zr 1.96 5.69 30.22", "Zr 0.13 2.86 30.81", "Zr 1.51 9.02 31.20"]}, "notes_on_the_results": {"doubts": ["In r²SCAN and RPBE the cleaved cell is spin-polarised."]}, "run_times": ["search for the boundary's low forms, on the learned potential NEP89 (in LAMMPS) and the learned potential PET-MAD, 4 runs: 358 to 960 s each on 16 vCPUs (AMD EPYC, Intel Xeon).", "r²SCAN relaxation of the bulk, in our DFT code (2 atoms): 30 s on 16 vCPUs (AMD EPYC).", "r²SCAN relaxation of one form of the boundary, with single points of it and of the perfect crystal, in our DFT code, 4 runs (68 to 76 atoms): 337 to 1,623 s each on 16 vCPUs (AMD EPYC, AMD EPYC 9R45, Intel Xeon).", "r²SCAN single points of the bicrystal and the perfect crystal, in our DFT code (76 atoms): 1,155 s on 16 vCPUs (AMD EPYC).", "search for the weakest cut, on the learned potential PET-MAD (76 atoms): 48 s on 16 vCPUs (AMD EPYC).", "r²SCAN relaxation and single point of the cleaved cell, in our DFT code (76 atoms): 29,394 s on 16 vCPUs (Intel Xeon).", "r²SCAN relaxation and single point of the cleaved cell, in our DFT code, 2 runs (36 to 76 atoms): 118 to 402 s each on one H100.", "PBEsol relaxation of the bulk, in our DFT code (2 atoms): 18 s on 16 vCPUs (AMD EPYC).", "PBEsol single points of the bicrystal and the perfect crystal, in our DFT code (76 atoms): 25 s on one H100.", "PBEsol single point of the cleaved cell, in our DFT code (76 atoms): 26 s on one H100.", "RPBE relaxation of the bulk, in our DFT code (2 atoms): 19 s on 16 vCPUs (AMD EPYC).", "RPBE single points of the bicrystal and the perfect crystal, in our DFT code (76 atoms): 30 s on one H100.", "RPBE single point of the cleaved cell, in our DFT code (76 atoms): 56 s on one H100.", "r²SCAN single points of the bicrystal and the perfect crystal, in our DFT code, 2 runs (68 to 72 atoms): 40 to 56 s each on one H100.", "search for the perfect crystal's weakest flat cut, on the learned potential PET-MAD (36 atoms): 23 s on 8 vCPUs (Intel Xeon)."]}